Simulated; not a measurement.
{"formula": "Ti4CoBi2", "space_group": "I4/mcm", "property": "electric field gradients and quadrupole couplings", "method": {"name": "r²SCAN", "program": "dft", "known_error": "In our tests on 74 crystals, none a known magnet or with a U, 83 quadrupole couplings lay typically 10% from the measured ones, but small ones can be far off, and in four salts with nearly degenerate d orbitals Fe's Mössbauer splittings were mostly 1.6 to 3 times too large."}, "notes": ["The gradients are for atoms at rest. Vzz is the tensor's principal value of largest size. A coupling is the size of eQVzz/h, for the isotope's tabulated quadrupole moment Q (Stone, IAEA, INDC(NDS)-0833, 2021, and for Bi arXiv:2503.19488). The gradients are calculated with harder PAW data than usual, which can change the gradients at elements other than Bi by about a tenth.", "Spin–orbit coupling is left out, which can move the gradients at and beside Bi. In our tests it moved some heavy elements' by next to nothing, and Bi's in Bi₂Se₃ by over half."], "caution": "Some of these results are doubtful; see the notes after them.", "structure": {"cell": {"a": 10.555, "c": 4.851}, "sites": [["Ti", "16k", 0.0796, 0.1932, 0], ["Co", "4a", 0, 0, 0.25], ["Bi", "8h", 0.1415, 0.6415, 0]], "relaxed_in": "r²SCAN", "starting_structure": "a calculated one from the Materials Project"}, "values": {"sites": {"Ti": {"Vzz_1e21_V_per_m2": 2.84, "asymmetry": 0.57, "isotope": "49Ti", "quadrupole_coupling_size_MHz": 16.9, "highest_NQR_line_MHz": 3.51}, "Co": {"Vzz_1e21_V_per_m2": 1.8, "asymmetry": 0.02, "isotope": "59Co", "quadrupole_coupling_size_MHz": 18.3, "highest_NQR_line_MHz": 3.91}, "Bi": {"Vzz_1e21_V_per_m2": 13.0, "asymmetry": 0.88, "Vzz_axis": "along c", "isotope": "209Bi", "quadrupole_coupling_size_MHz": 133, "highest_NQR_line_MHz": 20.7}}}, "ground_state": {"method": "r²SCAN", "program": "dft", "energy_above_hull_meV_per_atom": 0, "magnetic_order": "antiferromagnetic", "kind_of_order_is_decided_in_this_method": false}, "notes_on_the_results": {"notes": ["By Löwdin's projections, Bi's p orbital along the axis of Vzz holds 1.28 electrons, and the two across it 1.27 each on average. These counts move charge from anions to cations, so they compare only between sites with like neighbours, and to about 0.03 electron. In our tests an imbalance of under 0.2 electron followed the gradient poorly.", "At Ti and Co, a coarser mesh of k-points may change the gradient by up to a quarter, or by 0.04 × 10²¹ V/m² where it is small.", "The gradients are those of the magnetic state, whose order, uneven filling of the orbitals or slight distortion can give a site a gradient or an asymmetry that the structure's symmetry forbids. Where it makes a site's atoms differ, the largest is given. Vzz runs from +2.74 to +2.84 at Ti. An NQR line leaves out the hyperfine field of that order, which would split it.", "Where the asymmetry is near 1, Vzz's sign and axis say little.", "The remaining notes are on the crystal's structure and ground state.", "The magnetic order is undecided, since the lowest states are too close to rank with confidence. DFT often gives a metal weak moments that the real one lacks, so this one's may not be real."]}, "run_times": {"this_property": ["r²SCAN single point with electric field gradients (28 atoms, 216 k-points, spin-polarised, 800 eV cutoff): 14 min on 32 vCPUs (AMD EPYC).", "r²SCAN single point with electric field gradients (28 atoms, 112 k-points, spin-polarised, 800 eV cutoff): 13 min on 16 vCPUs (AMD EPYC).", "r²SCAN single point (28 atoms, 180 k-points, spin-polarised): 7.2 min on 16 vCPUs (AMD EPYC).", "Together these used 13 vCPU-hours."]}}